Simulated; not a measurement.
{"formula": "NaSrCeF6", "space_group": "P3", "property": "electric field gradients and quadrupole couplings", "method": {"name": "r²SCAN+U (U = 1 eV on Ce)", "program": "dft", "known_error": "In our tests on 74 crystals, none a known magnet or with a U, 83 quadrupole couplings lay typically 10% from the measured ones, but small ones can be far off, and in four salts with nearly degenerate d orbitals Fe's Mössbauer splittings were mostly 1.6 to 3 times too large."}, "notes": ["The gradients are for atoms at rest. Vzz is the tensor's principal value of largest size. A coupling is the size of eQVzz/h, for the isotope's tabulated quadrupole moment Q (Stone, IAEA, INDC(NDS)-0833, 2021). A site's number counts its element's sites in the structure's order.", "Spin–orbit coupling is left out, which can move the gradients at and beside Ce. In our tests it moved some heavy elements' by next to nothing, and Bi's in Bi₂Se₃ by over half.", "The gradients are those of the magnetic state, whose order, uneven filling of the orbitals or slight distortion can give a site a gradient or an asymmetry that the structure's symmetry forbids. Where it makes a site's atoms differ, the largest is given. An NQR line leaves out the hyperfine field of that order, which would split it.", "The remaining notes are on the crystal's structure and ground state.", "In our tests on UO₂, CeO₂ and CeF₃, the gap in r²SCAN+U was about 1 to 3 eV too narrow (against the measured gaps in Chen and Kaltsoyannis, J. Phys. Chem. C 126, 11426, 2022; Lukens et al., Chemical Science, 2023; and Itoh et al., Journal of Luminescence, 2009).", "r²SCAN+U can choose the wrong magnetic order, or give one to a crystal that really has none."], "caution": "The crystal's structure or ground state is in some doubt; see the notes after the results.", "values": {"sites": {"Na": {"Vzz_1e21_V_per_m2": 1.24, "asymmetry": 0.0, "Vzz_axis": "along c", "isotope": "23Na", "quadrupole_coupling_size_MHz": 3.13, "highest_NQR_line_MHz": 1.57}, "Sr": {"Vzz_1e21_V_per_m2": -0.94, "asymmetry": 0.0, "isotope": "87Sr", "quadrupole_coupling_size_MHz": 6.95, "highest_NQR_line_MHz": 1.16}, "Ce": {"Vzz_1e21_V_per_m2": null}, "F1": {"Vzz_1e21_V_per_m2": 1.28, "asymmetry": 0.7}, "F2": {"Vzz_1e21_V_per_m2": -2.01, "asymmetry": 0.25}}}, "structure": {"cell": {"a": 6.173, "c": 3.802}, "sites": [["Na", "1a", 0, 0, 0], ["Sr", "1b", "1/3", "2/3", 0.2383], ["Ce", "1c", "2/3", "1/3", 0.7196], ["F", "3d", 0.0742, 0.6968, 0.7359], ["F", "3d", 0.3926, 0.0961, 0.2225]], "relaxed_in": "r²SCAN+U (U = 1 eV on Ce)", "starting_structure": "a calculated one, made by putting other elements into a structure from the Materials Project or the Crystallography Open Database and relaxing it with the learned potential PET-OMat"}, "ground_state": {"method": "r²SCAN+U", "program": "dft", "energy_above_hull_meV_per_atom": 0, "magnetic_order": "antiferromagnetic", "kind_of_order_is_decided_in_this_method": false}, "notes_on_the_results": {"notes": ["In 10²¹ V/m², Vzz comes out as −3.59 (asymmetry 0.00) at Ce. That isn't given as a value, since the f shell may be partly filled, and this calculation can't be relied on for which of its orbitals are filled.", "The remaining notes are on the crystal's structure and ground state.", "The magnetic order is undecided, since the lowest states are too close to rank with confidence.", "The gap depends on the order: in r²SCAN+U and on the same k-points, another state, with a net moment of 1.0 μB per formula unit, has a gap that is 0.10 eV narrower.", "The electrons with a U may settle in several states, and this is the lowest that a search found in this cell."]}, "run_times": {"this_property": ["r²SCAN+U single point with electric field gradients (18 atoms, 144 k-points, spin-polarised): 21 s on 16 vCPUs (Intel Xeon)."]}}